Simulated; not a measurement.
{"formula": "ScRh3", "space_group": "Pm-3m", "property": "Bader charges", "method": {"name": "r²SCAN, with Bader's analysis of the density", "program": "our DFT code", "known_error": "In our tests on over 100 crystals, our DFT code's and VASP's mean charges of an element differed by 0.01 e in the median, and by about 0.3 e at most, in perchlorates, where our DFT code's match a calculation with all the electrons."}, "notes": ["A Bader charge is not an oxidation state: in a salt it's usually smaller, and in an alloy it also counts how the atoms share the space.", "Our own script averages the atoms' charges, and gives any maximum of the density on a bond between two like atoms of a non-metal or metalloid to those atoms.", "Electrons between the atoms, as in an electride, count as an atom's unless the density has a maximum there."], "structure": {"cell": {"a": 3.896}, "sites": [["Sc", "1a", 0, 0, 0], ["Rh", "3c", 0, 0.5, 0.5]], "relaxed_in": "r²SCAN", "starting_structure": "a measured one from the Crystallography Open Database"}, "values": {"mean_charges_e": {"Sc": 1.61, "Rh": -0.54}, "mean_basin_volumes_Å3": {"Sc": 9.2, "Rh": 16.6}}, "ground_state": {"method": "r²SCAN", "program": "our DFT code", "energy_above_hull_meV_per_atom": 0, "magnetic_order": "none"}, "run_times": {"this_property": ["Our DFT code, r²SCAN single point with Bader charges (4 atoms, 3,456 k-points): 5 s on 4 vCPUs (AMD EPYC)."]}}